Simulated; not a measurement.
{"formula": "Sr3Sb2O", "space_group": "Cmcm", "property": "orbital make-up of the electronic states", "method": {"name": "r²SCAN+rVV10, with Löwdin's projections of the states", "program": "our DFT code", "known_error": "In our tests on 61 crystals, our DFT code and VASP agreed within 0.05 eV on a centre and 1 point on a share nine times in ten, but another choice of orbitals often changes a share by 10 to 60% of itself, and typically moves a centre by 0.1 eV, or by 0.3 for an early metal's d and 0.7 for a metal's p."}, "notes": ["Our DFT code projects the states on free atoms' orbitals, made orthogonal by Löwdin's method, and our own script averages over energy, so counts and shares are approximate.", "A shell's centre is the mean energy of the middle 80% of its filled states, over all its element's atoms, and its marks are the means around their 10% and 90% points. Its count includes its share of the bonds, so a formally empty shell has one too.", "What a shell has below the lowest energy that is counted, as in the 2s bands of N, O and F, is left out, so its count can be short.", "Energies are from the Fermi level, and states are counted down to −12 eV, or −17 for Sb 5s. A shell may have gaps between its marks, so its centre is a mean and needn't be a level. Weight in a distant band can pull a mark far out, and the centre too.", "Densities of states are of both spins, and are converged to about 5%, except beside narrow peaks and in dips. Those at the Fermi level are averaged over about 0.1 eV, so beside a steep edge they take in its tail.", "The rest of the states lies in shells that aren't named, such as most elements' outer s, or in no orbital, as between the atoms. Most metals' empty p shells aren't projected on, so their neighbours' counts and shares take in part of that weight.", "The empty d shell of Sr is projected on for the shares, and not for the counts.", "The d shell of Sr is wide enough to take in part of the neighbours' states, so its weight at the Fermi level can be too high.", "These states are calculated without spin–orbit coupling, which would split Sb 5p."], "structure": {"cell": {"a": 3.822, "b": 25.279, "c": 7.269}, "sites": [["Sr", "4c", 0, 0.2062, 0.25], ["Sr", "8f", 0, 0.4069, 0.0012], ["Sb", "4c", 0, 0.0021, 0.25], ["Sb", "4c", 0, 0.82, 0.25], ["O", "4c", 0, 0.6487, 0.25]], "relaxed_in": "r²SCAN+rVV10", "starting_structure": "a calculated one from the Alexandria database"}, "values": {"filled_shells": {"Sb 5s": {"electrons_per_atom": 1.8, "centre_eV": -8.49, "lower_mark_eV": -9.5, "upper_mark_eV": -7.0}, "Sb 5p": {"electrons_per_atom": 4.4, "centre_eV": -1.59, "lower_mark_eV": -3.1, "upper_mark_eV": -0.6}, "O 2p": {"electrons_per_atom": 5.4, "centre_eV": -2.92, "lower_mark_eV": -3.3, "upper_mark_eV": -2.3}}, "states_at_the_fermi_level_per_eV_per_atom": 0.15, "mean_states_per_eV_per_atom_in_ranges_from_the_fermi_level": {"−1.5 to 0 eV": 0.55, "−0.3 to 0 eV": 0.18, "0 to 0.3 eV": 0.16, "0 to 1.5 eV": 0.18}, "shares_at_the_fermi_level_percent": {"Sb 5p": 75, "Sr 4d": 17, "Sb 5s": 3, "O 2p": 1, "the rest": 4}, "states_at_the_fermi_level_per_eV_per_atom_of_its_element": {"Sr 4d": 0.051, "Sb 5s": 0.016, "Sb 5p": 0.35, "O 2p": 0.006}}, "ground_state": {"method": "r²SCAN+rVV10", "program": "our DFT code", "energy_above_hull_meV_per_atom": 75, "magnetic_order": "none"}, "notes_on_the_results": {"notes": ["Within 1.5 eV of the Fermi level the density of states, per eV and atom and averaged over about 0.1 eV, is highest (1.08) at −0.95 eV. It stays above half of that from −2.28 to −0.63 eV, which reaches beyond those 1.5 eV. Within 1.5 eV of the Fermi level it is lowest (0.15) at the Fermi level.", "The remaining notes are on the crystal's structure and ground state.", "Another structure of this formula, one built by analogy with a form of Ba₃Sb₂O, in space group Pbam, lies 31 meV per atom below the crystal."]}, "run_times": {"this_property": ["Our DFT code, r²SCAN+rVV10 single point with density of states, 2 runs (12 atoms, 405 k-points, 2,601-point k-mesh for the density of states): 70 to 77 s each on 16 vCPUs (AMD EPYC).", "Of these, the runs added for the analysis of the shells (methods run: r²SCAN+rVV10) used 19 vCPU-minutes.", "Of these, the runs added for the analysis of the Fermi level (methods run: r²SCAN+rVV10) used 21 vCPU-minutes.", "A calculation may also rest on runs that weren't added for it."]}}